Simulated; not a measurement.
{"formula": "K2SrThS4", "space_group": "P2/m", "property": "band gap under pressure", "method": {"name": "r²SCAN+rVV10, from cells of slightly less and more volume with the shape and atoms relaxed, at 0 K", "program": "dft", "known_error": "In our tests of r²SCAN on nine mostly stiff crystals without moments, the gap's dE/d ln V was on average 1.0 eV from the measured one and its dE/dP 7 meV per GPa, though a soft crystal's error per GPa can be many times that."}, "notes": ["The slopes leave out spin–orbit coupling, which can change them.", "The remaining notes are on the crystal's structure and ground state.", "The gap in r²SCAN+rVV10 is typically 20 to 30% too narrow, by our tests."], "structure": {"cell": {"a": 7.362, "b": 4.252, "c": 7.654, "beta": 108.5}, "sites": [["K", "1a", 0, 0, 0], ["K", "1e", 0.5, 0.5, 0], ["Sr", "1f", 0, 0.5, 0.5], ["Th", "1g", 0.5, 0, 0.5], ["S", "2m", 0.2585, 0, 0.712], ["S", "2n", 0.279, 0.5, 0.2897]], "relaxed_in": "r²SCAN+rVV10", "starting_structure": "a calculated one from the Alexandria database"}, "values": {"gap_slope_with_pressure_meV_per_GPa": -40.2, "gap_slope_with_log_volume_eV": 1.61, "least_direct_gap_slope_with_log_volume_eV": 1.71, "hydrostatic_bulk_modulus_GPa": 40.1}, "ground_state": {"method": "r²SCAN+rVV10", "program": "dft", "energy_above_hull_meV_per_atom": 10, "band_gap_eV": 2.72, "band_gap_with_spin_orbit_eV": 2.71, "magnetic_order": "none"}, "notes_on_the_results": {"notes": ["With 2% less and more volume (steps of 0.02 in ln V), and the shape and atoms relaxed, the pressure changes by +0.84 and −0.76 GPa, which is a bulk modulus of 40.1 GPa. Each 1% of volume changes a by 0.29%, b by 0.25% and c by 0.44%, and the angles too.", "The r²SCAN+rVV10 gap changes by −33 meV when squeezed and by +31 meV when stretched, so dE/d ln V is 1.61 eV and dE/dP is −40.2 meV per GPa.", "The least direct gap changes by −35 meV when squeezed and by +33 meV when stretched, so its dE/d ln V is 1.71 eV and its dE/dP is −42.7 meV per GPa."]}, "run_times": {"this_property": ["r²SCAN+rVV10 relaxation in a fixed cell, 7 runs (8 atoms, 168 k-points): from 9 s (4 steps) to 16 s (3 steps) on 16 vCPUs (Intel Xeon), summing to 84 s.", "r²SCAN+rVV10 single point with band energies, 3 runs (8 atoms, 48 k-points, bands at 46 k-points): 19 to 21 s each on 4 vCPUs (Intel Xeon), summing to 60 s.", "Together these used 26 vCPU-minutes."]}}